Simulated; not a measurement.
{"formula": "K2Cd(CN)4", "space_group": "Fd-3m", "property": "relaxed structure and ground state", "method": {"name": "r²SCAN+D3", "program": "dft", "in_general": "The crystal is relaxed with density functional theory in a plane-wave PAW code, using r²SCAN+D3, with spin. That is r²SCAN, a meta-GGA functional, with the D3(BJ) correction for dispersion forces. DFT starts from a learned potential's guess (PET-MAD or PET-OMat) where that lies near the starting structure, and from the starting structure too where the guess goes far. A few collinear magnetic orders are tried wherever a moment survives, and the relaxation keeps the starting symmetry unless such an order lowers it. All this is at 0 K, for perfectly ordered crystals, without zero-point energy, spin–orbit coupling or a Hubbard U. D3 adds an attraction between pairs of atoms, whose strength goes by their elements and their numbers of neighbours. It is used with Becke–Johnson damping and without its three-body term. D4 has one, but its pair terms differ too, since they depend on charges and have other fitted numbers. In the binding between layers, chains or molecules, that difference outweighed the triples in about half of 38 crystals that we compared. For some elements the pairs' strength can change abruptly with the number of neighbours, which put steps of up to 75 meV per atom in the energies of their measured crystals as we scaled the cells. Such steps turned up with Cr, Mn, Fe, Co, Ni, Ge, Mo, Tc, Ru, Pd, In, Sn, W, Re, Tl and Pb, though seldom with some of them."}, "values": {"volume_Å3_per_atom": 23.79, "density_g_per_cm3": 1.87, "formation_energy_eV_per_atom": -0.116, "band_gap_eV": 6.48, "least_direct_gap_eV": 6.56, "magnetic_order": "none"}, "structure": {"origin_choice": 2, "cell": {"a": 12.792}, "sites": [["K", "16c", 0, 0, 0], ["Cd", "8b", 0.375, 0.375, 0.375], ["C", "32e", 0.2755, 0.2755, 0.2755], ["N", "32e", 0.2231, 0.2231, 0.2231]], "relaxed_in": "r²SCAN+D3", "starting_structure": "a calculated one from the Materials Project", "before_relaxation": {"space_group": "Fd-3m", "origin_choice": 2, "cell": {"a": 13.063}, "sites": [["K", "16c", 0, 0, 0], ["Cd", "8b", 0.375, 0.375, 0.375], ["C", "32e", 0.2767, 0.2767, 0.2767], ["N", "32e", 0.2249, 0.2249, 0.2249]]}}, "notes_on_the_results": {"notes": ["Relaxed K₂Cd(CN)₄: space group Fd-3m, 22 atoms in the primitive cell, 23.79 Å³ per atom, 1.87 g/cm³", "Neighbours: K has 6 N at 2.89 Å [KN₆ octahedron, angles 76 to 104°]. Cd has 4 C at 2.21 Å [CdC₄ tetrahedron]. C has 1 N at 1.16 Å and 1 Cd at 2.21 Å (N–C–Cd 180°). N has 1 C at 1.16 Å and 3 K at 2.89 Å.", "Formation energy: −0.116 eV per atom, from bcc K (space group Im-3m), hcp Cd (space group P6_3/mmc), graphite (space group P6_3/mmc) and N₂ molecules.", "Magnetism: no moments survive from a start with parallel spins.", "Band gap (r²SCAN+D3): 6.48 eV, indirect, from X to Γ. The least direct gap is 6.56 eV, at X."]}, "run_times": {"this_calculation": ["The learned potential PET-MAD, first guess at the structure, which DFT may not use (22 atoms): 13 s on 4 vCPUs (AMD EPYC).", "r²SCAN+D3 single point, 2 runs (22 atoms): 15 s (4×4×4 k-mesh) and 40 s (16 k-points, spin-polarised) on 4 vCPUs (Intel Xeon).", "r²SCAN+D3 relaxation (22 atoms, 16 k-points, 5 steps): 17 s on 4 vCPUs (Intel Xeon).", "r²SCAN+D3 single point with band energies (22 atoms, 16 k-points, bands at 22 k-points): 13 s on 16 vCPUs (Intel Xeon).", "r²SCAN+D3 single point with band energies, 2 runs (22 atoms, 16 k-points): 9 s (bands at 6 k-points) and 15 s (bands at 18 k-points) on 4 vCPUs (Intel Xeon).", "s-dftd3, D3 dispersion energies at several volumes (22 atoms): 1 s on 4 vCPUs (AMD EPYC).", "Together these used 11 vCPU-minutes."]}}